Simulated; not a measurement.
{"material": "amorphous BaO on InAs", "family": "amorphous insulators on silicon, germanium and other cubic channels", "design": {"channel": "InAs", "host": "Ba", "guest": null, "share": 0.2, "nitrogen": 0}, "what": "one periodic stack of amorphous BaO and InAs(001), with two interfaces", "formula": "Ba66In48As40O78", "method": "A stack is periodic, with two abrupt interfaces on InAs(001), and has no native oxide, interlayer, hydrogen or fixed charge. Both of the channel's faces end in In. The insulator has just enough extra anions to take the electrons of the faces' cut bonds. The insulator was melted and quenched between the faces by the learned potential PET-MAD, with every mass set to 25 u, under restraints that keep the channel whole, its back bonds free of anions, the anions apart and the film unpolarised. Then r²SCAN relaxed it for up to about eight steps at one k-point, with the channel's inner planes held, and lined up the two sides by the potentials at their atoms. The insulator's edges are medians over 6 cells of the glass alone, which PET-MAD quenched and r²SCAN relaxed. They are from PBE0 with 1/ε∞ of exact exchange, in one snapshot of PET-MAD's zero-point and 300 K vibrations. The channel's edges are HSE06's at r²SCAN's lattice, with the valence edge raised as spin–orbit coupling raises r²SCAN's. The code is our DFT code, but for the channel's lattice and spin–orbit shift and the glass's ε∞, which are VASP's.", "check_against_measurements": {"summary": "This method failed its check, against internal photoemission from one group on 12 channels and photoemission from seven groups on silicon. Between channels, a change in the insulator's conduction edge over the channel's valence edge was 0.68 eV off (root mean square), where 0.5 was allowed and predicting no change gives 0.70. A change of insulator was 0.69 eV off for electrons, against 0.64, and 0.87 for holes, against 0.92. Without silica, both were about twice as far off as predicting no change. Against internal photoemission, the conduction edges of insulators other than silica lay 0.5 eV too low on silicon, on average, and 0.5 eV too high on germanium. Barriers for holes were 0.7 eV too high on average, and Al₂O₃'s and HfO₂'s on silicon 0.9 to 2.3 eV too high. Nine of the alloy channels weren't compared, SiGe among them. The channel's gap, which the barrier for electrons subtracts, is unchecked, as are the density, the permittivity and the bonds.", "properties": {}}, "caveats": ["The potential feels no long-range field, and it sets where the ions near the interface end up, and so the interface's dipole. Melting eight pairs again in r²SCAN moved their mean barriers by up to 0.7 eV, and the standard errors leave that out.", "A stack has a gap if r²SCAN gives it over 0.3 eV at its one k-point. The others are averaged in, and the mean is unsound if they are the majority.", "By our own rule, a cell is partly crystallised if its cations' strongest Bragg peak is over half a perfect crystal's. Glassy ones have 0.15 to 0.4 of it, and some lie between.", "The hybrid's gaps of these glasses can miss those of real films by about 2 eV either way. Silica's is 9.9 eV against a measured 8.9 (Afanas'ev and Stesmans, 2000)."], "this_stack": {"electron_barrier_ev": 2.805, "hole_barrier_ev": 0.656, "r2scan_gap_at_one_k_point_ev": 0.606}, "mean_of_all_stacks": {"electron_barrier_ev": 2.493, "hole_barrier_ev": 0.967, "percent_with_a_gap": 100.0}, "partly_crystallised": false, "strongest_bragg_peak_of_the_cations": 0.299, "mean_atom_of_the_channel_faces": {"bonds_to_insulator_anions": 2.0, "bonds_to_insulator_cations": 0.0, "bonds_along_the_face": 0.0, "share_with_under_four_bonds": 0.0}, "largest_force_left_ev_angstrom": 0.08, "quench_ps": 13.8, "structure_from_learned_potential": {"lattice_angstrom": [[12.219, 0.0, 0.0], [0.0, 12.219, 0.0], [0.0, 0.0, 42.779]], "sites_fractional": [["In", 0.9832, 0.985, 0.3541], ["In", 0.2658, 0.2725, 0.3579], ["In", 0.0197, 0.5116, 0.3574], ["In", 0.2346, 0.7312, 0.3575], ["In", 0.5121, 0.0109, 0.3543], ["In", 0.7258, 0.2361, 0.3592], ["In", 0.4862, 0.4761, 0.3591], ["In", 0.7556, 0.764, 0.3587], ["As", 0.1277, 0.3763, 0.3213], ["As", 0.3677, 0.1248, 0.3229], ["As", 0.1245, 0.8699, 0.3213], ["As", 0.3787, 0.6226, 0.3241], ["As", 0.6237, 0.3735, 0.322], ["As", 0.8723, 0.1318, 0.3232], ["As", 0.6253, 0.8729, 0.3206], ["As", 0.8703, 0.6213, 0.3249], ["In", 0.0001, 0.2503, 0.2857], ["In", 0.247, 0.9975, 0.2854], ["In", 0.9963, 0.7468, 0.2858], ["In", 0.2527, 0.5028, 0.2855], ["In", 0.498, 0.2481, 0.2857], ["In", 0.7518, 0.0017, 0.2856], ["In", 0.498, 0.7478, 0.2856], ["In", 0.7489, 0.4991, 0.2859], ["As", 0.125, 0.125, 0.2499], ["As", 0.375, 0.375, 0.2499], ["As", 0.125, 0.625, 0.2499], ["As", 0.375, 0.875, 0.2499], ["As", 0.625, 0.125, 0.2499], ["As", 0.875, 0.375, 0.2499], ["As", 0.625, 0.625, 0.2499], ["As", 0.875, 0.875, 0.2499], ["In", 0.0, 0.0, 0.2142], ["In", 0.25, 0.25, 0.2142], ["In", 0.0, 0.5, 0.2142], ["In", 0.25, 0.75, 0.2142], ["In", 0.5, 0.0, 0.2142], ["In", 0.75, 0.25, 0.2142], ["In", 0.5, 0.5, 0.2142], ["In", 0.75, 0.75, 0.2142], ["As", 0.125, 0.375, 0.1785], ["As", 0.375, 0.125, 0.1785], ["As", 0.125, 0.875, 0.1785], ["As", 0.375, 0.625, 0.1785], ["As", 0.625, 0.375, 0.1785], ["As", 0.875, 0.125, 0.1785], ["As", 0.625, 0.875, 0.1785], ["As", 0.875, 0.625, 0.1785], ["In", 0.0, 0.25, 0.1428], ["In", 0.25, 0.0, 0.1428], ["In", 0.0, 0.75, 0.1428], ["In", 0.25, 0.5, 0.1428], ["In", 0.5, 0.25, 0.1428], ["In", 0.75, 0.0, 0.1428], ["In", 0.5, 0.75, 0.1428], ["In", 0.75, 0.5, 0.1428], ["As", 0.125, 0.125, 0.1071], ["As", 0.375, 0.375, 0.1071], ["As", 0.125, 0.625, 0.1071], ["As", 0.375, 0.875, 0.1071], ["As", 0.625, 0.125, 0.1071], ["As", 0.875, 0.375, 0.1071], ["As", 0.625, 0.625, 0.1071], ["As", 0.875, 0.875, 0.1071], ["In", 0.0044, 0.9996, 0.0702], ["In", 0.2494, 0.2477, 0.0709], ["In", 0.9974, 0.5015, 0.072], ["In", 0.249, 0.7513, 0.0713], ["In", 0.5008, 0.9997, 0.0714], ["In", 0.7479, 0.2519, 0.0719], ["In", 0.4982, 0.4985, 0.072], ["In", 0.7532, 0.7498, 0.0721], ["As", 0.1165, 0.3745, 0.035], ["As", 0.3736, 0.1179, 0.0337], ["As", 0.1321, 0.8742, 0.0322], ["As", 0.3723, 0.6199, 0.0353], ["As", 0.6216, 0.377, 0.0353], ["As", 0.874, 0.1303, 0.0354], ["As", 0.6332, 0.8755, 0.0357], ["As", 0.8749, 0.6282, 0.0355], ["In", 0.9535, 0.2898, 0.0005], ["In", 0.2983, 0.949, 0.9971], ["In", 0.012, 0.7358, 0.9991], ["In", 0.2207, 0.5233, 0.0014], ["In", 0.5149, 0.2369, 0.0008], ["In", 0.7384, 0.0186, 0.0006], ["In", 0.5168, 0.734, 0.0037], ["In", 0.7387, 0.5128, 0.001], ["Ba", 0.747, 0.4463, 0.6871], ["O", 0.9096, 0.9834, 0.8178], ["Ba", 0.0287, 0.3734, 0.7008], ["O", 0.1538, 0.4386, 0.472], ["Ba", 0.8324, 0.9144, 0.6201], ["Ba", 0.474, 0.7448, 0.409], ["O", 0.2728, 0.0223, 0.9545], ["O", 0.728, 0.6485, 0.6792], ["Ba", 0.8356, 0.7246, 0.5481], ["O", 0.0617, 0.5777, 0.7076], ["Ba", 0.6319, 0.6358, 0.6194], ["O", 0.0687, 0.0677, 0.5924], ["Ba", 0.0046, 0.7456, 0.9046], ["O", 0.5073, 0.9376, 0.7395], ["O", 0.5069, 0.687, 0.465], ["O", 0.6507, 0.8588, 0.8284], ["Ba", 0.2988, 0.2396, 0.6745], ["O", 0.9383, 0.9343, 0.6715], ["Ba", 0.0759, 0.2771, 0.6156], ["O", 0.7051, 0.169, 0.8901], ["Ba", 0.1355, 0.4315, 0.5363], ["Ba", 0.4829, 0.226, 0.5175], ["Ba", 0.1768, 0.2074, 0.4814], ["Ba", 0.7727, 0.2112, 0.9406], ["Ba", 0.2293, 0.5803, 0.8654], ["Ba", 0.7168, 0.3804, 0.7694], ["Ba", 0.9688, 0.5458, 0.6014], ["O", 0.2002, 0.7655, 0.8785], ["O", 0.0471, 0.0083, 0.3983], ["O", 0.7863, 0.7096, 0.8919], ["O", 0.2595, 0.8017, 0.4003], ["O", 0.1489, 0.0125, 0.5128], ["O", 0.7548, 0.5204, 0.4627], ["O", 0.6675, 0.1976, 0.7974], ["O", 0.3021, 0.8831, 0.619], ["Ba", 0.4605, 0.1948, 0.4205], ["O", 0.419, 0.8446, 0.979], ["O", 0.6176, 0.886, 0.6235], ["Ba", 0.3491, 0.7907, 0.9196], ["O", 0.7387, 0.0015, 0.4667], ["Ba", 0.2592, 0.0115, 0.4047], ["O", 0.1092, 0.6194, 0.9783], ["O", 0.7348, 0.4426, 0.8287], ["O", 0.8791, 0.9384, 0.5389], ["O", 0.3154, 0.4539, 0.6672], ["Ba", 0.67, 0.9848, 0.5217], ["Ba", 0.8772, 0.5615, 0.8547], ["O", 0.5537, 0.8614, 0.9112], ["O", 0.9546, 0.3448, 0.5667], ["Ba", 0.6948, 0.8814, 0.7118], ["Ba", 0.0866, 0.8792, 0.8333], ["Ba", 0.3674, 0.4298, 0.6097], ["O", 0.4451, 0.6346, 0.5903], ["O", 0.2039, 0.2352, 0.4013], ["O", 0.9216, 0.7805, 0.7387], ["O", 0.7915, 0.0011, 0.9554], ["O", 0.7777, 0.2825, 0.4026], ["Ba", 0.0264, 0.7912, 0.4084], ["O", 0.9802, 0.6982, 0.8217], ["Ba", 0.4742, 0.6599, 0.5247], ["Ba", 0.8741, 0.1441, 0.6745], ["O", 0.4485, 0.2705, 0.9577], ["Ba", 0.7122, 0.9745, 0.4099], ["O", 0.018, 0.233, 0.9587], ["O", 0.9859, 0.4505, 0.4013], ["O", 0.9674, 0.1775, 0.4635], ["Ba", 0.5069, 0.0351, 0.9382], ["O", 0.2538, 0.438, 0.9608], ["Ba", 0.2532, 0.7012, 0.589], ["Ba", 0.6324, 0.2896, 0.8483], ["Ba", 0.3321, 0.9334, 0.4968], ["O", 0.9066, 0.3857, 0.6493], ["O", 0.5851, 0.3688, 0.7257], ["Ba", 0.5907, 0.0869, 0.6346], ["O", 0.9368, 0.7675, 0.4589], ["O", 0.4002, 0.6005, 0.9009], ["O", 0.1741, 0.5031, 0.5934], ["Ba", 0.56, 0.1465, 0.7217], ["Ba", 0.7201, 0.7399, 0.4654], ["O", 0.7459, 0.9822, 0.7597], ["Ba", 0.2194, 0.6386, 0.676], ["Ba", 0.0418, 0.4586, 0.9418], ["O", 0.8692, 0.8787, 0.3734], ["O", 0.0516, 0.5298, 0.8901], ["O", 0.6253, 0.1281, 0.9819], ["O", 0.9458, 0.8017, 0.9603], ["Ba", 0.7738, 0.492, 0.4031], ["O", 0.3788, 0.3715, 0.3813], ["O", 0.3286, 0.0929, 0.4563], ["O", 0.3826, 0.6855, 0.7059], ["Ba", 0.2022, 0.4542, 0.4178], ["Ba", 0.4738, 0.8693, 0.5801], ["Ba", 0.272, 0.116, 0.57], ["O", 0.5572, 0.536, 0.3983], ["O", 0.481, 0.9577, 0.3989], ["Ba", 0.9587, 0.9734, 0.4805], ["Ba", 0.8042, 0.4316, 0.5311], ["Ba", 0.8203, 0.8171, 0.794], ["Ba", 0.34, 0.8194, 0.7468], ["O", 0.9729, 0.9456, 0.8947], ["Ba", 0.736, 0.7887, 0.9441], ["O", 0.3165, 0.7796, 0.5393], ["Ba", 0.8897, 0.1436, 0.5611], ["Ba", 0.4056, 0.8902, 0.6717], ["Ba", 0.7489, 0.3449, 0.6084], ["O", 0.126, 0.6217, 0.3777], ["O", 0.5481, 0.2809, 0.4646], ["O", 0.6054, 0.4379, 0.6417], ["O", 0.4565, 0.0309, 0.5387], ["Ba", 0.0561, 0.6605, 0.7657], ["O", 0.9598, 0.5696, 0.5267], ["Ba", 0.7941, 0.983, 0.8694], ["O", 0.7616, 0.5396, 0.5802], ["O", 0.6362, 0.7799, 0.5309], ["Ba", 0.1331, 0.9869, 0.6475], ["O", 0.8443, 0.402, 0.9776], ["O", 0.8711, 0.3046, 0.732], ["O", 0.1526, 0.8375, 0.7752], ["O", 0.6151, 0.1247, 0.3754], ["O", 0.696, 0.7544, 0.4037], ["O", 0.6891, 0.066, 0.6845], ["O", 0.7173, 0.2242, 0.5288], ["Ba", 0.5775, 0.9991, 0.7934], ["Ba", 0.5467, 0.4846, 0.4542], ["O", 0.2848, 0.2773, 0.5342], ["Ba", 0.0533, 0.9389, 0.7307], ["O", 0.9587, 0.7575, 0.5989], ["Ba", 0.9206, 0.7145, 0.6838], ["Ba", 0.4481, 0.4847, 0.946], ["Ba", 0.2427, 0.2287, 0.9684], ["Ba", 0.4879, 0.5126, 0.6936], ["Ba", 0.0771, 0.901, 0.5583], ["Ba", 0.5967, 0.7258, 0.8685], ["Ba", 0.9899, 0.2217, 0.4077], ["Ba", 0.8538, 0.1296, 0.7803], ["O", 0.7953, 0.1353, 0.6166], ["Ba", 0.0097, 0.003, 0.9472], ["O", 0.44, 0.0954, 0.6763], ["O", 0.2134, 0.8804, 0.6988], ["O", 0.0949, 0.1853, 0.6732], ["O", 0.2855, 0.2379, 0.6171], ["Ba", 0.7583, 0.2208, 0.4678], ["O", 0.6216, 0.621, 0.979], ["Ba", 0.9795, 0.5641, 0.4695]]}, "structure_after_r2scan": {"lattice_angstrom": [[12.219, 0.0, 0.0], [0.0, 12.219, 0.0], [0.0, 0.0, 42.779]], "sites_fractional": [["In", 0.9822, 0.9882, 0.3538], ["In", 0.266, 0.2743, 0.3573], ["In", 0.0194, 0.511, 0.3563], ["In", 0.2356, 0.7322, 0.3567], ["In", 0.5136, 0.0121, 0.3545], ["In", 0.7248, 0.2407, 0.3597], ["In", 0.4876, 0.477, 0.3591], ["In", 0.7538, 0.7648, 0.3579], ["As", 0.1282, 0.3767, 0.32], ["As", 0.3683, 0.1251, 0.3224], ["As", 0.1242, 0.8721, 0.3207], ["As", 0.3798, 0.6227, 0.3233], ["As", 0.6227, 0.3739, 0.3212], ["As", 0.8709, 0.1349, 0.3227], ["As", 0.6245, 0.8744, 0.3197], ["As", 0.8692, 0.6215, 0.324], ["In", 0.0003, 0.2502, 0.2858], ["In", 0.2477, 0.9982, 0.2857], ["In", 0.9961, 0.7468, 0.2864], ["In", 0.2535, 0.5038, 0.2857], ["In", 0.4976, 0.2473, 0.2861], ["In", 0.7528, 0.0029, 0.2861], ["In", 0.4981, 0.7481, 0.2857], ["In", 0.7487, 0.4987, 0.2861], ["As", 0.125, 0.125, 0.2499], ["As", 0.375, 0.375, 0.2499], ["As", 0.125, 0.625, 0.2499], ["As", 0.375, 0.875, 0.2499], ["As", 0.625, 0.125, 0.2499], ["As", 0.875, 0.375, 0.2499], ["As", 0.625, 0.625, 0.2499], ["As", 0.875, 0.875, 0.2499], ["In", 0.0, 0.0, 0.2142], ["In", 0.25, 0.25, 0.2142], ["In", 0.0, 0.5, 0.2142], ["In", 0.25, 0.75, 0.2142], ["In", 0.5, 0.0, 0.2142], ["In", 0.75, 0.25, 0.2142], ["In", 0.5, 0.5, 0.2142], ["In", 0.75, 0.75, 0.2142], ["As", 0.125, 0.375, 0.1785], ["As", 0.375, 0.125, 0.1785], ["As", 0.125, 0.875, 0.1785], ["As", 0.375, 0.625, 0.1785], ["As", 0.625, 0.375, 0.1785], ["As", 0.875, 0.125, 0.1785], ["As", 0.625, 0.875, 0.1785], ["As", 0.875, 0.625, 0.1785], ["In", 0.0, 0.25, 0.1428], ["In", 0.25, 0.0, 0.1428], ["In", 0.0, 0.75, 0.1428], ["In", 0.25, 0.5, 0.1428], ["In", 0.5, 0.25, 0.1428], ["In", 0.75, 0.0, 0.1428], ["In", 0.5, 0.75, 0.1428], ["In", 0.75, 0.5, 0.1428], ["As", 0.125, 0.125, 0.1071], ["As", 0.375, 0.375, 0.1071], ["As", 0.125, 0.625, 0.1071], ["As", 0.375, 0.875, 0.1071], ["As", 0.625, 0.125, 0.1071], ["As", 0.875, 0.375, 0.1071], ["As", 0.625, 0.625, 0.1071], ["As", 0.875, 0.875, 0.1071], ["In", 0.0055, 0.9985, 0.0703], ["In", 0.2522, 0.2446, 0.0705], ["In", 0.9976, 0.5021, 0.072], ["In", 0.2502, 0.75, 0.0713], ["In", 0.5013, 0.9993, 0.0708], ["In", 0.7488, 0.2504, 0.0712], ["In", 0.4993, 0.4976, 0.0721], ["In", 0.7518, 0.7513, 0.0718], ["As", 0.1207, 0.3755, 0.0363], ["As", 0.3753, 0.1161, 0.0327], ["As", 0.1335, 0.8741, 0.0336], ["As", 0.3751, 0.6198, 0.0362], ["As", 0.62, 0.3754, 0.0356], ["As", 0.8788, 0.1303, 0.0351], ["As", 0.6338, 0.8781, 0.0348], ["As", 0.8751, 0.629, 0.0361], ["In", 0.9611, 0.2938, 0.0013], ["In", 0.2963, 0.9465, 0.9963], ["In", 0.0152, 0.7361, 0.9999], ["In", 0.2268, 0.5208, 0.0018], ["In", 0.5157, 0.2364, 0.9989], ["In", 0.7396, 0.0228, 0.9996], ["In", 0.5173, 0.7335, 0.0036], ["In", 0.7389, 0.5117, 0.0021], ["Ba", 0.759, 0.4671, 0.6898], ["O", 0.9304, 0.9832, 0.8176], ["Ba", 0.0413, 0.3798, 0.7008], ["O", 0.1491, 0.4409, 0.4708], ["Ba", 0.8277, 0.9241, 0.6241], ["Ba", 0.4758, 0.7467, 0.4097], ["O", 0.2389, 0.0139, 0.9563], ["O", 0.7468, 0.6705, 0.6772], ["Ba", 0.8362, 0.7361, 0.5505], ["O", 0.0766, 0.5819, 0.7076], ["Ba", 0.633, 0.649, 0.6226], ["O", 0.0712, 0.0828, 0.592], ["Ba", 0.0184, 0.7526, 0.9037], ["O", 0.5209, 0.9446, 0.7403], ["O", 0.5131, 0.6832, 0.4643], ["O", 0.6728, 0.8607, 0.8297], ["Ba", 0.3013, 0.2383, 0.6737], ["O", 0.9404, 0.9423, 0.6741], ["Ba", 0.0792, 0.2858, 0.6167], ["O", 0.6991, 0.1639, 0.8939], ["Ba", 0.1353, 0.4353, 0.5379], ["Ba", 0.4915, 0.2411, 0.5216], ["Ba", 0.1785, 0.2102, 0.4821], ["Ba", 0.7968, 0.2217, 0.941], ["Ba", 0.2436, 0.5861, 0.8659], ["Ba", 0.7319, 0.3787, 0.7703], ["Ba", 0.9707, 0.5577, 0.6022], ["O", 0.2151, 0.7712, 0.8781], ["O", 0.0389, 0.0111, 0.3983], ["O", 0.8025, 0.7102, 0.8921], ["O", 0.2611, 0.7995, 0.3994], ["O", 0.1491, 0.0176, 0.5127], ["O", 0.7558, 0.5216, 0.4636], ["O", 0.6873, 0.1969, 0.8008], ["O", 0.3019, 0.8958, 0.6138], ["Ba", 0.4606, 0.1908, 0.4219], ["O", 0.4084, 0.8331, 0.9795], ["O", 0.6102, 0.8937, 0.6237], ["Ba", 0.3648, 0.8033, 0.9188], ["O", 0.7399, 0.0104, 0.4657], ["Ba", 0.2537, 0.012, 0.4029], ["O", 0.1128, 0.6181, 0.9805], ["O", 0.7459, 0.4452, 0.8309], ["O", 0.8793, 0.9499, 0.538], ["O", 0.3124, 0.4518, 0.6684], ["Ba", 0.6726, 0.9928, 0.5211], ["Ba", 0.8937, 0.5651, 0.8536], ["O", 0.5707, 0.861, 0.9108], ["O", 0.9544, 0.3568, 0.5684], ["Ba", 0.7078, 0.883, 0.7109], ["Ba", 0.1082, 0.8789, 0.8305], ["Ba", 0.3681, 0.4399, 0.6109], ["O", 0.4461, 0.644, 0.5898], ["O", 0.2003, 0.2373, 0.3995], ["O", 0.9368, 0.78, 0.7387], ["O", 0.7809, 0.0003, 0.9537], ["O", 0.7769, 0.2885, 0.4025], ["Ba", 0.0237, 0.7894, 0.4075], ["O", 0.9987, 0.7011, 0.821], ["Ba", 0.4831, 0.6609, 0.5256], ["Ba", 0.8774, 0.1557, 0.6775], ["O", 0.4517, 0.2698, 0.9557], ["Ba", 0.7193, 0.9762, 0.41], ["O", 0.0186, 0.24, 0.9586], ["O", 0.9857, 0.454, 0.4002], ["O", 0.9672, 0.1829, 0.4644], ["Ba", 0.5687, 0.0543, 0.928], ["O", 0.2584, 0.4383, 0.961], ["Ba", 0.255, 0.7098, 0.5858], ["Ba", 0.6435, 0.2932, 0.849], ["Ba", 0.3327, 0.9422, 0.497], ["O", 0.9112, 0.3985, 0.6513], ["O", 0.5986, 0.3739, 0.7279], ["Ba", 0.594, 0.0987, 0.6342], ["O", 0.937, 0.7708, 0.4575], ["O", 0.4116, 0.6058, 0.9013], ["O", 0.1773, 0.5112, 0.5936], ["Ba", 0.5643, 0.1466, 0.7205], ["Ba", 0.7201, 0.7421, 0.4674], ["O", 0.7649, 0.9845, 0.7599], ["Ba", 0.2281, 0.6457, 0.6736], ["Ba", 0.0471, 0.4654, 0.9422], ["O", 0.8699, 0.8776, 0.3708], ["O", 0.0651, 0.5333, 0.8903], ["O", 0.6436, 0.1475, 0.9818], ["O", 0.952, 0.8003, 0.9606], ["Ba", 0.7761, 0.5004, 0.4046], ["O", 0.3802, 0.3711, 0.38], ["O", 0.3195, 0.0887, 0.4527], ["O", 0.402, 0.6959, 0.6987], ["Ba", 0.2017, 0.4576, 0.4176], ["Ba", 0.4761, 0.8787, 0.578], ["Ba", 0.2739, 0.1219, 0.5705], ["O", 0.558, 0.5388, 0.3977], ["O", 0.48, 0.9601, 0.3985], ["Ba", 0.9611, 0.979, 0.4808], ["Ba", 0.8048, 0.4426, 0.5333], ["Ba", 0.8383, 0.8185, 0.7928], ["Ba", 0.3514, 0.828, 0.7414], ["O", 0.9828, 0.9509, 0.8967], ["Ba", 0.7435, 0.7841, 0.944], ["O", 0.3315, 0.7837, 0.5367], ["Ba", 0.8883, 0.154, 0.5623], ["Ba", 0.415, 0.8898, 0.6654], ["Ba", 0.7552, 0.3575, 0.6116], ["O", 0.1259, 0.6223, 0.3751], ["O", 0.5443, 0.2798, 0.4663], ["O", 0.6137, 0.4516, 0.6462], ["O", 0.4615, 0.0443, 0.5378], ["Ba", 0.0753, 0.6626, 0.7641], ["O", 0.9617, 0.582, 0.5287], ["Ba", 0.811, 0.9807, 0.8673], ["O", 0.7634, 0.5523, 0.5821], ["O", 0.6438, 0.7864, 0.5272], ["Ba", 0.132, 0.9897, 0.6464], ["O", 0.848, 0.4041, 0.9789], ["O", 0.883, 0.3066, 0.7323], ["O", 0.1719, 0.8407, 0.7738], ["O", 0.618, 0.1247, 0.3748], ["O", 0.6992, 0.7546, 0.4029], ["O", 0.6941, 0.0669, 0.6831], ["O", 0.7175, 0.2384, 0.5291], ["Ba", 0.5967, 0.0002, 0.7929], ["Ba", 0.5478, 0.4837, 0.4543], ["O", 0.283, 0.2816, 0.5328], ["Ba", 0.0615, 0.9412, 0.7291], ["O", 0.9583, 0.7731, 0.6005], ["Ba", 0.9401, 0.7232, 0.6824], ["Ba", 0.4543, 0.4867, 0.9455], ["Ba", 0.2477, 0.2246, 0.9646], ["Ba", 0.4867, 0.5061, 0.6948], ["Ba", 0.0731, 0.9135, 0.5598], ["Ba", 0.6132, 0.7242, 0.8678], ["Ba", 0.9887, 0.2265, 0.409], ["Ba", 0.8722, 0.1311, 0.7804], ["O", 0.7983, 0.1455, 0.6172], ["Ba", 0.0149, 0.0028, 0.9494], ["O", 0.4444, 0.0959, 0.6754], ["O", 0.2127, 0.8724, 0.6949], ["O", 0.0981, 0.1868, 0.6727], ["O", 0.2916, 0.2467, 0.6164], ["Ba", 0.7594, 0.2305, 0.4693], ["O", 0.6226, 0.6192, 0.9796], ["Ba", 0.9805, 0.5695, 0.4719]]}, "definitions": "The barrier for holes is the channel's valence edge less the insulator's, and that for electrons is the insulator's conduction edge less the channel's. By our own rule, the glass's valence edge passes over one filled level for every 20 anions, which in oxides usually puts it 0.2 to 0.7 eV under the highest, and with nitrogen can put it further. Its conduction edge passes over up to as many empty levels that are spread over fewer than ten atoms.", "run_times": ["r²SCAN and HSE06 on the channel's crystal in our DFT code (8 atoms): 52 s on 16 vCPUs (AMD EPYC).", "melt, quench and vibrations of the glass with PET-MAD, 6 runs (88 atoms): 935 to 1,506 s each on 4 vCPUs (AMD EPYC).", "r²SCAN relaxation of the glass in our DFT code, 6 runs (88 atoms): 201 to 2,735 s each on 16 vCPUs (AMD EPYC, Intel Xeon).", "levels of the glass in our DFT code, once with HSE06 and twice with dielectric-dependent PBE0, 6 runs (88 atoms): 299 to 526 s each on 16 vCPUs (AMD EPYC, Intel Xeon).", "melt and quench of the insulator on the channel with PET-MAD, 10 runs (232 atoms): 557 to 1,295 s each on 16 vCPUs (AMD EPYC, Intel Xeon).", "r²SCAN relaxation of the stack in our DFT code, 10 runs (232 atoms): 447 to 1,431 s each on 16 vCPUs (AMD EPYC, Intel Xeon)."]}